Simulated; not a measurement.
{"formula": "YGaS3", "space_group": "Ama2", "property": "point defect", "of": {"defect": "interstitial H"}, "method": {"name": "HSE06 supercell at one k-point, with the atoms held where r²SCAN+rVV10 left them after a search in PBEsol, and corrected for its size", "program": "VASP 6.6.1, with our DFT code for the band gap and the permittivities, and pydefect 0.10.1 for the correction", "known_error": "Hydrogen's levels were 0.09 eV from measured ones on average in eight semiconductors."}, "notes": ["Charges from +1 to −1 were calculated, in a supercell of 50 atoms whose images lie 10.0 Å apart. There, at one mean-value k-point, away from Γ, VASP relaxed eleven defect structures with PBEsol, and then, with r²SCAN+rVV10, the best at each charge that the defect held. A relaxation stops, often at its first step in the second functional, once it is predicted to gain under 4 meV more in the first or 8 meV in the second, and that gain is counted. One that runs out of steps may have up to 50 meV left. The size correction (after Kumagai and Oba) uses a static permittivity of 5.8 to 11.4 by axis.", "Only its likeliest places were calculated, so a lower one may have been missed. Only the nearest neighbours are listed, so longer bonds may be left out.", "The remaining notes are on the crystal's structure and ground state.", "The gap in r²SCAN+rVV10 is typically 20 to 30% too narrow, by our tests."], "caution": "Some of these results are doubtful; see the notes after them.", "values": {"host_band_gap_eV": 2.85, "stable_charges": [1, -1], "transition_levels": [{"charges": "+1/-1", "above_valence_band_eV": 2.15, "below_conduction_band_eV": 0.7}]}, "structure": {"cell": {"a": 3.861, "b": 20.722, "c": 6.328}, "sites": [["Y", "4b", 0.25, 0.1698, 0], ["Ga", "4b", 0.25, 0.3834, 0.0646], ["S", "4b", 0.25, 0.0713, 0.7063], ["S", "4b", 0.25, 0.2822, 0.2301], ["S", "4b", 0.25, 0.39, 0.7133]], "relaxed_in": "r²SCAN+rVV10", "starting_structure": "a calculated one from the Alexandria database"}, "ground_state": {"method": "r²SCAN+rVV10", "program": "our DFT code", "energy_above_hull_meV_per_atom": 63, "magnetic_order": "none"}, "notes_on_the_results": {"notes": ["VASP then ran HSE06 on four of the defect's structures and on the perfect cell, with the atoms held. Those are the states that were stable in r²SCAN or might become so, and the hybrid hasn't tested any other charge. The valence-band top is the perfect cell's highest level, moved by r²SCAN's step from its k-point to the true top, and the gap of 2.8 eV is HSE06's by our DFT code.", "As the Fermi level rises through the gap, the defect's charge goes from +1 to −1. (+1/−1) lies 2.15 eV above the valence-band top and 0.70 eV below the conduction-band bottom. It takes more than one electron at once (negative U), and there the charge 0 lies 0.60 eV higher by a hydrogen-like estimate.", "Counting from the valence-band top, the study from r²SCAN+rVV10's energies, in the same gap, has (+1/−1) at 2.04 eV.", "At a charge of +1, it has 1 S at 1.32 Å. At a charge of −1, it has 1 Ga at 1.62 Å and 1 Y at 2.18 Å, and one Ga atom has moved 1.0 Å towards it.", "HSE06 often makes so wide a gap too narrow, by a few tenths of an eV or, in the widest, by over 2 eV, so levels may lie further from one edge or both than is given, and one just inside the true gap may be missed."]}, "run_times": {"this_property": ["Our DFT code, r²SCAN single point, 2 runs (10 atoms): 8 s (36 k-points) and 15 s (144 k-points) on 4 vCPUs (AMD EPYC).", "Our DFT code, r²SCAN single point with band energies, 2 runs (10 atoms, 36 k-points): 12 s (bands at 9 k-points) and 25 s (bands at 61 k-points) on 4 vCPUs (AMD EPYC).", "Our DFT code, HSE06 single point with band energies (10 atoms, 36 k-points, bands at 1 k-point): 29 s on 16 vCPUs (AMD EPYC).", "Our DFT code, r²SCAN single point with band energies (10 atoms, 72 k-points, bands at 4 k-points): 17 s on 4 vCPUs (Intel Xeon).", "Our DFT code, r²SCAN DFPT Γ-point phonons, permittivity and Born charges with their ground state (10 atoms, 60 k-points, further k-points of its own for the field's response): 22 s on 16 vCPUs (AMD EPYC).", "pydefect, finite-size charge corrections, 16 runs: 1 to 3 s each on 4 vCPUs (AMD EPYC), summing to 32 s.", "Its runs, timed or not, include those on the perfect crystal, and the semilocal search for the defect's structures."]}}